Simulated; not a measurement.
{"formula": "LaCoO3", "space_group": "R-3c", "property": "point defect", "of": {"defect": "Mg on La's site"}, "method": {"name": "HSE06 supercell at one k-point, with the atoms held where r²SCAN left them after a search in PBEsol, and corrected for its size", "program": "VASP 6.6.1, with our DFT code for the band gap and the permittivities, and pydefect 0.10.1 for the correction"}, "notes": ["Charges from +1 to −1 were calculated, in a supercell of 80 atoms whose images lie 10.7 Å apart. There, at one mean-value k-point, away from Γ, VASP relaxed nine defect structures with PBEsol, and then, with r²SCAN, the best at each charge that the defect held. A relaxation stops, often at its first step in the second functional, once it is predicted to gain under 4 meV more in the first or 8 meV in the second, and that gain is counted. One that runs out of steps may have up to 50 meV left. The size correction (after Kumagai and Oba) uses a static permittivity of 28 to 31 by axis.", "The host's Co may turn high-spin beside a defect, which wasn't sought, so lower states may have been missed.", "The remaining notes are on the crystal's structure and ground state.", "A real form can lie above another if it is made at high pressure or temperature. DFT can also misrank two forms, as r²SCAN puts rutile above anatase, and hcp Co above bcc."], "caution": "Some of these results are doubtful; see the notes after them.", "structure": {"cell": {"a": 5.423, "c": 12.972}, "sites": [["La", "6a", 0, 0, 0.25], ["Co", "6b", 0, 0, 0], ["O", "18e", 0.4448, 0, 0.25]], "relaxed_in": "r²SCAN", "starting_structure": "a calculated one from the Materials Project"}, "values": {"stable_charges": null, "transition_levels": null}, "ground_state": {"method": "r²SCAN", "program": "our DFT code", "energy_above_hull_meV_per_atom": 16, "magnetic_order": "none"}, "notes_on_the_results": {"notes": ["The perfect crystal gains by a distortion that a defect or a carrier set off in another calculation, so it is probably unstable at 0 K, and these numbers are for the undistorted form.", "VASP then ran HSE06 on two of the defect's structures and on the perfect cell, with the atoms held. Those are the states that were stable in r²SCAN or might become so, and the hybrid hasn't tested any other charge. The valence-band top is the perfect cell's highest level, moved by r²SCAN's step from its k-point to the true top, and the gap of 2.7 eV is HSE06's by our DFT code.", "Its levels in HSE06 aren't settled, since not every run finished soundly.", "Counting from the valence-band top, the study from r²SCAN's energies, in the same gap, has (0/−1) not settled. Not all of that study's levels are settled.", "These further numbers aren't settled. HSE06 has only a state at a charge of −1, and so no level.", "The remaining notes are on the crystal's structure and ground state.", "The crystal lies 16 meV per atom above another structure of this formula, one from our own calculations in space group Pnma.", "In r²SCAN, a gap as narrow as this crystal's is often half the real one, or less."], "on_the_method": {"known_error": "Only two deep acceptors' levels were checked, which were 0.06 and 0.13 eV deeper than measured."}}, "run_times": {"this_property": ["Our DFT code, r²SCAN single point (10 atoms, 108 k-points): 6 s on 4 vCPUs (AMD EPYC).", "Our DFT code, HSE06 single point with band energies (10 atoms, 5×5×5 k-mesh, bands at 3 k-points): 55 s on 16 vCPUs (AMD EPYC).", "Our DFT code, r²SCAN single point with band energies (10 atoms, 243 k-points, bands at 4 k-points): 8 s on 4 vCPUs (AMD EPYC).", "Our DFT code, r²SCAN DFPT Γ-point phonons, permittivity and Born charges with their ground state (10 atoms, 7×7×7 k-mesh, further k-points of its own for the field's response): 68 s on 16 vCPUs (AMD EPYC).", "pydefect, finite-size charge corrections, 8 runs: 2 s each on 4 vCPUs (AMD EPYC), summing to 16 s.", "Its runs, timed or not, include those on the perfect crystal, and the semilocal search for the defect's structures."]}}